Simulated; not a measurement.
{"formula": "BaLa2Te4", "space_group": "Cmcm", "property": "refractive index and optical absorption", "method": {"name": "r²SCAN+rVV10 by independent particles, moved to HSE06's gap, without excitons, local fields, phonons or spin–orbit coupling", "program": "dft", "known_error": "In our tests on 54 crystals with direct gaps over 1.2 eV, it missed the refractive index measured below the gap by 3% on average, while Abbe numbers were about a quarter too high, and absorption near the edge was often only half the measured."}, "notes": ["If p, d or f levels of Te form a band edge, spin–orbit coupling mixes them, which can brighten a weak or forbidden transition, though not one that parity forbids, and can shrink the spread between polarisations. r²SCAN+rVV10 misplaces the f levels of La, so the transitions from or to them are unreliable.", "The onsets share the error of HSE06's gap. In our tests on 150 semiconductors to which it gave 1 to 4 eV, HSE06 missed the measured gap by 0.3 eV on average, and was up to about 1 eV too narrow in ionic ones.", "Coordinates of k are in the reciprocal axes of the conventional cell.", "The remaining notes are on the crystal's structure and ground state.", "Without spin–orbit coupling, a narrow gap in r²SCAN+rVV10 of a compound of Sb, Te, Hg or Tl can be too wide as well as too narrow.", "With spin–orbit coupling a gap in r²SCAN+rVV10 is usually too narrow, so it needn't be nearer the real one than the gap without."], "caution": "Some of these results are doubtful; see the notes after them.", "structure": {"cell": {"a": 4.644, "b": 15.161, "c": 15.645}, "sites": [["Ba", "4c", 0, 0.1117, 0.25], ["La", "8f", 0, 0.3654, 0.0671], ["Te", "4a", 0, 0, 0], ["Te", "4c", 0, 0.4468, 0.25], ["Te", "8f", 0, 0.2707, 0.6182]], "relaxed_in": "r²SCAN+rVV10", "starting_structure": "a calculated one from the Alexandria database"}, "values": {"refractive_index_at_long_wavelengths": 2.69, "electronic_permittivity": 7.21, "refractive_index_at_589_nm": 3.1, "refractive_index_at_589_nm_by_polarisation": {"along a": 3.13, "along b": 3.11, "along c": 3.06}, "birefringence_at_long_wavelengths": 0.028, "birefringence_at_589_nm": 0.066, "abbe_number": null, "onset_of_direct_absorption_at_1_per_μm_eV": 1.88, "onset_above_band_gap_eV": 0.58, "onset_of_direct_absorption_at_10_per_μm_eV": 2.58, "direct_absorption_at_589_nm_per_μm": 1.8, "efficiency_of_an_ideal_solar_cell_0.5_μm_thick_by_direct_absorption_percent": 17.0}, "ground_state": {"method": "r²SCAN+rVV10", "program": "dft", "energy_above_hull_meV_per_atom": 46, "magnetic_order": "none"}, "notes_on_the_results": {"notes": ["Every transition is moved up by 0.28 eV, which makes the least direct gap 1.57 eV, as in HSE06. The band gap in HSE06 is 1.30 eV, and without phonons nothing is absorbed between the two.", "The transition across r²SCAN+rVV10's least direct gap, at a point near k = (0, 0.82, 0), is forbidden or nearly so: its Kane energy 2|p|²/m is under 0.01 eV. The first transition at that point whose mean Kane energy is 1 eV or more lies 0.81 eV higher.", "Direct absorption that is under 1 per μm, but can still matter in a thick piece, begins at the least direct gap of 1.57 eV.", "Some polarisation reaches 1 per μm at 1.75 eV, and at 2.29 eV all of them do, a spread of 0.54 eV. By axis, it is first reached at 1.93 eV along a, 1.75 eV along b and 2.28 eV along c.", "Up to 9 eV, the mean ε₂, smoothed by 0.1 eV, has peaks of 10 at 3.3 eV and 8.8 at 5.6 eV.", "Light of 589 nm lies above the direct gap, so the index there is the real part of a complex one, which we haven't tested and which can change fast with the wavelength. The mean index rises by 0.3647 from 656 to 486 nm, for an Abbe number of 5.8, which doesn't count, since the crystal absorbs at or near those wavelengths.", "Sunlight (AM1.5G) offers 35.8 mA/cm² above the band gap of 1.30 eV, of which a film 500 nm thick on a mirror, with no reflection at its front, absorbs 18.7 by direct transitions. With only the radiative loss of a perfect absorber with that gap, a film's efficiency would be 17.0%.", "Spin–orbit coupling, which is left out, narrows the least direct gap by 0.11 eV, and may move the onsets by as much.", "The remaining notes are on the crystal's structure and ground state.", "The crystal lies 46 meV per atom above another structure of this formula, one built by analogy in space group I-42d."]}, "run_times": {"this_property": ["HSE06 single point with band energies (14 atoms, 24 k-points, bands at 3 k-points): 23 s on 32 vCPUs (AMD EPYC).", "r²SCAN+rVV10 single point with independent-particle optics (14 atoms, 40 k-points, 20-point k-mesh for the optics, 246 bands, k·p interpolation between the k-points): 2.8 min on 4 vCPUs (AMD EPYC).", "r²SCAN+rVV10 single point with independent-particle optics (14 atoms, 40 k-points, 1 k-point for the optics, 83 empty bands): 59 s on 4 vCPUs (AMD EPYC).", "Together these used 27 vCPU-minutes."]}}